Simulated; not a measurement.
{"formula": "K2BiNpS4", "space_group": "P2/m", "property": "magnetic ground state among collinear orders", "method": {"name": "r²SCAN+rVV10", "program": "dft", "known_error": "On compounds of Ce, Yb and the actinides in our tests, it told rightly whether a magnet has a net moment or is an antiferromagnet in 29 of 41, and gave moments to 30 of 43 that have no magnetic order."}, "notes": ["The moments are spins alone, and a site's is that within a sphere whose radius is about 0.4 of its atom's shortest bond.", "The values with spin–orbit coupling rest on a further run, with no atom moved and the spins started along c. All the others leave it out. A small change in an actinide's spin doesn't show that the coupling matters little.", "A partly filled 5f shell has several states in r²SCAN, and a calculation can end in one that is up to 0.1 eV per atom above the lowest, with another gap and another ranking of the magnetic orders.", "The moments on neptunium are the spins alone, without the orbital moment, which opposes the spin and is usually as large or larger. The real moments on neptunium, and their order, may be quite different, or they may vanish.", "r²SCAN puts the filled 5f levels of neptunium too high and the empty ones too low, so the real gap may be much wider than r²SCAN's.", "The ground state's two gaps alone don't show whether spin–orbit coupling has inverted the bands.", "With spin–orbit coupling a gap in r²SCAN+rVV10 is usually too narrow, unless the bands are inverted, so it needn't be nearer the real one than the gap without."], "caution": "Some of these results are doubtful; see the notes after them.", "structure": {"cell": {"a": 7.167, "b": 4.136, "c": 7.661, "beta": 108.08}, "sites": [["K", "1a", 0, 0, 0], ["K", "1e", 0.5, 0.5, 0], ["Bi", "1f", 0, 0.5, 0.5], ["Np", "1g", 0.5, 0, 0.5], ["S", "2m", 0.2392, 0, 0.7118], ["S", "2n", 0.2652, 0.5, 0.2894]], "relaxed_in": "r²SCAN+rVV10", "starting_structure": "a calculated one from the Alexandria database"}, "values": {"magnetic_order": "antiferromagnetic", "kind_of_order_is_decided_in_this_method": true, "net_moment_μB_per_formula_unit": 0.0, "site_moments_μB": {"Np": [3.67, -3.67]}, "with_spin_orbit": {"sizes_of_spin_moments_μB": {"Np": 3.51}}, "without_it_on_the_same_k_points": {"sizes_of_spin_moments_μB": {"Np": 3.67}}, "list_of_orders": [{"order": "the ground state's order (spins opposed in none of the Np–Np pairs at 4.14 Å, all at 7.17 Å and none at 7.66 Å)", "energy_meV_per_magnetic_atom": -2.5}, {"order": "spins opposed in none of the Np–Np pairs at 4.14 Å, all at 7.17 Å and all at 7.66 Å", "energy_meV_per_magnetic_atom": -2.3}, {"order": "spins opposed in none of the Np–Np pairs at 4.14 Å, none at 7.17 Å and all at 7.66 Å", "energy_meV_per_magnetic_atom": -0.3}, {"order": "parallel spins", "energy_meV_per_magnetic_atom": 0}, {"order": "spins opposed in all of the Np–Np pairs at 4.14 Å, none at 7.17 Å and none at 7.66 Å", "energy_meV_per_magnetic_atom": 9.7}]}, "ground_state": {"method": "r²SCAN+rVV10", "program": "dft", "energy_above_hull_meV_per_atom": 0}, "notes_on_the_results": {"notes": ["By their coarse meshes of k-points, the list's energies can be several meV off.", "Spins are parallel out to 4.14 Å, and opposed in all of the Np–Np pairs at 7.17 Å and in none at 7.66 Å. The spins form alternating (100) layers, 6.8 Å apart.", "This is the lowest state found from nine collinear starts. The list's distances and energies, per Np, are from rougher runs with fewer k-points, on the structure relaxed from parallel spins. With the full k-points, and relaxed only where that promised a gain, this state lies 1.2 meV per Np below parallel spins. Relaxing this order promised next to no gain, so its structure is the one to which the parallel start relaxed. The list leaves out further states, from +4.3 up."]}}